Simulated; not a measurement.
{"formula": "GdNpPO", "space_group": "Pmc2_1", "property": "Mössbauer parameters", "of": {"nucleus": "237Np"}, "method": {"name": "r²SCAN", "program": "dft", "known_error": "In our tests its isomer shifts missed 6 measured ones by 6 mm/s on average, of a range of 92."}, "notes": ["The parameters are for atoms at rest. They are calculated with harder PAW data than usual. Velocities are for the γ ray of 59.54 keV. The coupling is eQVzz, for the ground level's tabulated quadrupole moment Q of +3886 mb (Stone, IAEA, INDC(NDS)-0833, 2021).", "The isomer shift is against NpAl₂, from the density at the nucleus by a straight line that is fitted to the measured shifts of 6 sites. So few sites, of which only one is in a metal, make the known error itself unsure. The one of Np(VI) was missed by 16 mm/s when it was left out of the fit. We haven't compared this nucleus's calculated couplings with measured ones.", "Spin–orbit coupling is left out, which can move the gradients at and beside Gd and Np. In our tests it moved some heavy elements' by next to nothing, and Bi's in Bi₂Se₃ by over half.", "The gradients are those of the magnetic state, whose order, uneven filling of the orbitals or slight distortion can give a site a gradient or an asymmetry that the structure's symmetry forbids.", "The remaining notes are on the crystal's structure and ground state.", "A partly filled 5f shell has several states in r²SCAN, and a calculation can end in one that is up to 0.1 eV per atom above the lowest, with another gap and another ranking of the magnetic orders.", "The ground state's moments on neptunium are the spins alone, without the orbital moments that spin–orbit coupling brings. The real moments on neptunium, and their order, may be quite different, or they may vanish.", "r²SCAN puts the filled 5f levels of neptunium too high and the empty ones too low, so the real gap may be much wider than r²SCAN's.", "The ground state's two gaps alone don't show whether spin–orbit coupling has inverted the bands.", "r²SCAN can choose the wrong magnetic order, or give one to a crystal that really has none."], "caution": "The crystal's structure or ground state is in some doubt; see the notes after the results.", "structure": {"cell": {"a": 4.194, "b": 7.749, "c": 5.779}, "sites": [["Gd", "2a", 0, 0.1221, 0], ["Np", "2b", 0.5, 0.298, 0.4539], ["P", "2b", 0.5, 0.3438, 0.9529], ["O", "2a", 0, 0.1691, 0.3929]], "relaxed_in": "r²SCAN", "starting_structure": "a calculated one from the Open Quantum Materials Database"}, "values": {"sites": {"Np": {"isomer_shift_mm_per_s": 15, "quadrupole_coupling_mm_per_s": null}}}, "ground_state": {"method": "r²SCAN", "program": "dft", "energy_above_hull_meV_per_atom": 277, "magnetic_order": "antiferromagnetic"}, "notes_on_the_results": {"notes": ["At Np the calculation gives a quadrupole coupling eQVzz of +28.51 mm/s, from Vzz = +14.6 at 72° to its shortest bond (to O) and η = 0.43, with Vzz in 10²¹ V/m².", "No quadrupole coupling is given as a value, since the f shell may be partly filled, and this calculation can't be relied on for which of its orbitals are filled.", "No hyperfine field is given, since at Np it usually comes mostly from the 5f electrons' orbital moment, which needs spin–orbit coupling.", "The remaining notes are on the crystal's structure and ground state.", "In its magnetic order, a distortion shifts atoms by up to 0.02 Å, which is averaged out in the structure that is given."]}, "run_times": {"this_property": ["r²SCAN single point with electric field gradients (16 atoms, 120 k-points, spin-polarised, 800 eV cutoff): 4.9 min on 16 vCPUs (Intel Xeon)."]}}